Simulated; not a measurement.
{"formula": "LiMn2P3O10", "space_group": "P2_1/m", "property": "electric field gradients and quadrupole couplings", "method": {"name": "r²SCAN+U (U = 1.7 eV on Mn)", "program": "dft", "known_error": "In our tests on 74 crystals, none a known magnet or with a U, 83 quadrupole couplings lay typically 10% from the measured ones, but small ones can be far off, and in four salts with nearly degenerate d orbitals Fe's Mössbauer splittings were mostly 1.6 to 3 times too large."}, "notes": ["The gradients are for atoms at rest. Vzz is the tensor's principal value of largest size. A coupling is the size of eQVzz/h, for the isotope's tabulated quadrupole moment Q (Stone, IAEA, INDC(NDS)-0833, 2021). A site's number counts its element's sites in the structure's order.", "The gradients are those of the magnetic state, whose order, uneven filling of the orbitals or slight distortion can give a site a gradient or an asymmetry that the structure's symmetry forbids. Where it makes a site's atoms differ, the largest is given. An NQR line leaves out the hyperfine field of that order, which would split it.", "The remaining notes are on the crystal's structure and ground state.", "In our tests on oxides of divalent Mn or Ni, the gap in r²SCAN with a U was mostly too narrow, by up to 1.8 eV.", "r²SCAN+U can choose the wrong magnetic order, or give one to a crystal that really has none."], "values": {"sites": {"Li": {"Vzz_1e21_V_per_m2": 0.29, "asymmetry": 0.58, "isotope": "7Li", "quadrupole_coupling_size_MHz": 0.277, "highest_NQR_line_MHz": 0.146}, "Mn": {"Vzz_1e21_V_per_m2": 2.3, "asymmetry": 0.64, "Vzz_axis": "at 72° to its shortest bond (to O)", "isotope": "55Mn", "quadrupole_coupling_size_MHz": 18.4, "highest_NQR_line_MHz": 5.15}, "P1": {"Vzz_1e21_V_per_m2": -5.88, "asymmetry": 0.46}, "P2": {"Vzz_1e21_V_per_m2": 6.59, "asymmetry": 0.02}, "P3": {"Vzz_1e21_V_per_m2": 6.91, "asymmetry": 0.06}, "O1": {"Vzz_1e21_V_per_m2": 9.4, "asymmetry": 0.24, "isotope": "17O", "quadrupole_coupling_size_MHz": 5.82, "highest_NQR_line_MHz": 1.73}, "O2": {"Vzz_1e21_V_per_m2": 12.2, "asymmetry": 0.7, "isotope": "17O", "quadrupole_coupling_size_MHz": 7.54, "highest_NQR_line_MHz": 2.1}, "O3": {"Vzz_1e21_V_per_m2": 14.8, "asymmetry": 0.23, "isotope": "17O", "quadrupole_coupling_size_MHz": 9.13, "highest_NQR_line_MHz": 2.71}, "O4": {"Vzz_1e21_V_per_m2": 9.42, "asymmetry": 0.31, "isotope": "17O", "quadrupole_coupling_size_MHz": 5.83, "highest_NQR_line_MHz": 1.72}, "O5": {"Vzz_1e21_V_per_m2": 9.1, "asymmetry": 0.45, "isotope": "17O", "quadrupole_coupling_size_MHz": 5.63, "highest_NQR_line_MHz": 1.63}, "O6": {"Vzz_1e21_V_per_m2": 9.53, "asymmetry": 0.43, "isotope": "17O", "quadrupole_coupling_size_MHz": 5.9, "highest_NQR_line_MHz": 1.71}, "O7": {"Vzz_1e21_V_per_m2": 8.68, "asymmetry": 0.39, "isotope": "17O", "quadrupole_coupling_size_MHz": 5.37, "highest_NQR_line_MHz": 1.57}}}, "structure": {"cell": {"a": 4.645, "b": 8.702, "c": 9.149, "beta": 97.39}, "sites": [["Li", "2a", 0, 0, 0], ["Mn", "4f", 0.0346, 0.0642, 0.3318], ["P", "2e", 0.3315, 0.25, 0.8247], ["P", "2e", 0.4579, 0.25, 0.1378], ["P", "2e", 0.598, 0.25, 0.5365], ["O", "2e", 0.3002, 0.25, 0.4466], ["O", "2e", 0.5562, 0.25, 0.9721], ["O", "2e", 0.554, 0.25, 0.709], ["O", "2e", 0.7493, 0.25, 0.2345], ["O", "4f", 0.1595, 0.1038, 0.8186], ["O", "4f", 0.231, 0.6039, 0.4829], ["O", "4f", 0.2825, 0.1044, 0.1495]], "relaxed_in": "r²SCAN+U (U = 1.7 eV on Mn)", "starting_structure": "a calculated one from the Materials Project"}, "ground_state": {"method": "r²SCAN+U", "program": "dft", "energy_above_hull_meV_per_atom": 0, "magnetic_order": "antiferromagnetic"}, "notes_on_the_results": {"notes": ["By Löwdin's projections, Mn's d orbitals hold 5.20 electrons, and dxy + dx²−y² − (dxz + dyz)/2 − dz² is +0.01, with z along the axis of Vzz. These counts move charge from anions to cations, so they compare only between sites with like neighbours, and to about 0.03 electron. A positive imbalance makes Vzz more positive, but uneven p orbitals, which aren't counted, often outweigh it."]}, "run_times": {"this_property": ["r²SCAN+U single point with electric field gradients (32 atoms, 108 k-points, spin-polarised): 90 s on 16 vCPUs (Intel Xeon).", "r²SCAN+U single point (32 atoms, 108 k-points, spin-polarised): 2.2 min on 16 vCPUs (Intel Xeon).", "Together these used 59 vCPU-minutes."]}}